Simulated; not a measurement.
{"formula": "CaRhGa4", "space_group": "Pmma", "property": "orbital make-up of the electronic states", "method": {"name": "r²SCAN, with Löwdin's projections of the states", "program": "our DFT code", "known_error": "In our tests on 61 crystals, our DFT code and VASP agreed within 0.05 eV on a centre and 1 point on a share nine times in ten, but another choice of orbitals often changes a share by 10 to 60% of itself, and typically moves a centre by 0.1 eV, or by 0.3 for an early metal's d and 0.7 for a metal's p."}, "notes": ["Our DFT code projects the states on free atoms' orbitals, made orthogonal by Löwdin's method, and our own script averages over energy, so counts and shares are approximate.", "A shell's centre is the mean energy of the middle 80% of its filled states, over all its element's atoms, and its marks are the means around their 10% and 90% points. Its count includes its share of the bonds, so a formally empty shell has one too.", "Energies are from the Fermi level, and states are counted down to −12 eV, or −17 for Ga 4s and Ga 4p. A shell may have gaps between its marks, so its centre is a mean and needn't be a level. Weight in a distant band can pull a mark far out, and the centre too.", "Densities of states are of both spins, and are converged to about 5%, except beside narrow peaks and in dips. Those at the Fermi level are averaged over about 0.1 eV, so beside a steep edge they take in its tail.", "The rest of the states lies in shells that aren't named, such as most elements' outer s, or in no orbital, as between the atoms. Most metals' empty p shells aren't projected on, so their neighbours' counts and shares take in part of that weight.", "The empty d shell of Ca is projected on for the shares, and not for the counts.", "The d shell of Ca is wide enough to take in part of the neighbours' states, so its weight at the Fermi level can be too high."], "values": {"filled_shells": {"Rh 4d": {"electrons_per_atom": 8.4, "centre_eV": -3.06, "lower_mark_eV": -5.1, "upper_mark_eV": -1.3}, "Ga 4s": {"electrons_per_atom": 1.1, "centre_eV": -6.38, "lower_mark_eV": -9.6, "upper_mark_eV": -2.4}, "Ga 4p": {"electrons_per_atom": 2.2, "centre_eV": -3.3, "lower_mark_eV": -8.0, "upper_mark_eV": -0.6}}, "states_at_the_fermi_level_per_eV_per_atom": 0.21, "mean_states_per_eV_per_atom_in_ranges_from_the_fermi_level": {"−1.5 to 0 eV": 0.46, "−0.3 to 0 eV": 0.28, "0 to 0.3 eV": 0.17, "0 to 1.5 eV": 0.25}, "shares_at_the_fermi_level_percent": {"Ga 4p": 60, "Rh 4d": 16, "Ca 3d": 13, "Ga 4s": 7, "the rest": 4}, "states_at_the_fermi_level_per_eV_per_atom_of_its_element": {"Ca 3d": 0.17, "Rh 4d": 0.2, "Ga 4s": 0.023, "Ga 4p": 0.19}}, "structure": {"cell": {"a": 7.861, "b": 3.99, "c": 6.909}, "sites": [["Ca", "2e", 0.25, 0, 0.3833], ["Rh", "2e", 0.25, 0, 0.8093], ["Ga", "2a", 0, 0, 0], ["Ga", "2f", 0.25, 0.5, 0.0584], ["Ga", "4j", 0.0612, 0.5, 0.6888]], "relaxed_in": "r²SCAN", "starting_structure": "a calculated one from the Alexandria database"}, "ground_state": {"method": "r²SCAN", "program": "our DFT code", "energy_above_hull_meV_per_atom": 38, "magnetic_order": "none"}, "notes_on_the_results": {"notes": ["Within 1.5 eV of the Fermi level the density of states, per eV and atom and averaged over about 0.1 eV, is highest (0.57) at −1.10 eV. Within 1.5 eV of the Fermi level it is lowest (0.11) at +0.65 eV."]}, "run_times": {"this_property": ["Our DFT code, r²SCAN single point with density of states, 2 runs (12 atoms, 225 k-points, 1,530-point k-mesh for the density of states): 32 to 38 s each on 16 vCPUs (AMD EPYC).", "Of these, the runs added for the analysis of the shells (methods run: r²SCAN) used 10 vCPU-minutes.", "Of these, the runs added for the analysis of the Fermi level (methods run: r²SCAN) used 8.5 vCPU-minutes.", "A calculation may also rest on runs that weren't added for it."]}}